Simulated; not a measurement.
{"formula": "Mn3Ti3Sn2O16", "space_group": "Cm", "property": "relaxed structure and formation energy", "method": {"name": "r²SCAN+U (U = 1.7 eV on Mn and 1.4 eV on Ti)", "program": "dft", "known_error": "On oxides and halides with a U in our tests, it missed measured formation enthalpies by 0.03 eV per atom and volumes by 1% on average. Its competing phases and elements may have used any of our builds. Put on one zero, their energies agreed within 0.13 meV per atom in nine of ten, but about one magnetic run in fifty ended in another state."}, "notes": ["A learned potential took the relaxation's first steps, and DFT finished it. No distortion of lower symmetry was looked for, except any that an order of spins or orbitals brings, so the crystal may be unstable against one.", "The values with spin–orbit coupling rest on a further run, with no atom moved and the spins started along c. All the others leave it out.", "The hull is built from a list of measured and predicted phases of these elements, in the same method. Most of those were relaxed by a learned potential and then loosely by DFT, which in a few left the potential's cell as it was.", "The energies of the metals with a U, and of O₂, F₂ and Cl₂, each have a shift that is fitted to measured formation enthalpies.", "A label such as Mn1 counts that element's sites, in the structure's order.", "The formation energy is relative to Mn's fitted energy, Ti's fitted energy, grey Sn and O₂'s fitted energy.", "Its gap is called direct or indirect in the zone of the magnetic cell, which is twice as large as the crystal's primitive cell and folds its bands.", "In our tests on oxides, the gap in r²SCAN with a U missed measured ones by 0.5 eV on average, and was about as often too wide as too narrow.", "r²SCAN+U can choose the wrong magnetic order, or give one to a crystal that really has none."], "structure": {"cell": {"a": 10.101, "b": 5.834, "c": 9.359, "beta": 91.56}, "sites": [["Mn", "2a", 0, 0, 0], ["Mn", "4b", 0.0861, 0.2535, 0.5], ["Ti", "2a", 0.3341, 0, 0.4971], ["Ti", "4b", 0.2508, 0.2511, 0.9976], ["Sn", "2a", 0.5073, 0, 0.2218], ["Sn", "2a", 0.844, 0, 0.7184], ["O", "2a", 0.0142, 0, 0.6053], ["O", "2a", 0.1648, 0, 0.4002], ["O", "2a", 0.164, 0, 0.8996], ["O", "2a", 0.3383, 0, 0.1037], ["O", "2a", 0.5117, 0, 0.6038], ["O", "2a", 0.653, 0, 0.3874], ["O", "2a", 0.6934, 0, 0.8743], ["O", "2a", 0.8428, 0, 0.1055], ["O", "4b", 0.0913, 0.2453, 0.1071], ["O", "4b", 0.2555, 0.2441, 0.6056], ["O", "4b", 0.4157, 0.2826, 0.8812], ["O", "4b", 0.4349, 0.2224, 0.38]], "relaxed_in": "r²SCAN+U (U = 1.7 eV on Mn and 1.4 eV on Ti)", "before_relaxation": {"source": "a calculated one from the Alexandria database", "space_group": "Cm", "cell": {"a": 10.239, "b": 5.909, "c": 9.513, "beta": 91.34}, "sites": [["Mn", "2a", 0, 0, 0], ["Mn", "4b", 0.0854, 0.254, 0.5002], ["Ti", "2a", 0.3319, 0, 0.4971], ["Ti", "4b", 0.2506, 0.2513, 0.9978], ["Sn", "2a", 0.5064, 0, 0.2215], ["Sn", "2a", 0.844, 0, 0.7193], ["O", "2a", 0.0148, 0, 0.6067], ["O", "2a", 0.1658, 0, 0.4003], ["O", "2a", 0.1661, 0, 0.9007], ["O", "2a", 0.3387, 0, 0.1021], ["O", "2a", 0.5104, 0, 0.6036], ["O", "2a", 0.653, 0, 0.3867], ["O", "2a", 0.6938, 0, 0.8756], ["O", "2a", 0.8421, 0, 0.1052], ["O", "4b", 0.0928, 0.2467, 0.1069], ["O", "4b", 0.2569, 0.2439, 0.6049], ["O", "4b", 0.4154, 0.2818, 0.8814], ["O", "4b", 0.4338, 0.2218, 0.38]]}}, "values": {"formation_energy_eV_per_atom": -2.306, "energy_above_hull_meV_per_atom": 116, "band_gap_eV": 2.15, "gap_is_direct": false, "least_direct_gap_eV": 2.27, "density_g_per_cm3": 4.83, "volume_Å3_per_atom": 11.49, "magnetic_order": "antiferromagnetic", "kind_of_order_is_decided_in_this_method": true, "net_moment_μB_per_formula_unit": 0.0, "formation_energy_with_spin_orbit_eV_per_atom": -2.304, "band_gap_with_spin_orbit_eV": 2.15, "dimensions_of_bonding": 3, "is_polar": true, "nearest_neighbours_Å": {"Mn–O": 1.88, "Ti–O": 1.91, "Sn–O": 2.01}, "neighbours": {"Mn1 and Mn2": "6 O at 1.88 to 1.96 Å [MnO₆ octahedron, angles 80 to 99°]", "Ti1 and Ti2": "6 O at 1.91 to 2.03 Å [TiO₆ octahedron, angles 79 to 102°]", "Sn1 and Sn2": "6 O at 2.01 to 2.14 Å [SnO₆ octahedron, angles 74 to 96°]", "O1 and O6": "2 Mn at 1.92 to 1.93 Å and 1 Sn at 2.04 to 2.11 Å", "O2 and O5": "1 Ti at 1.91 to 2.03 Å and 2 Mn at 1.90 to 1.93 Å", "O3 and O8": "2 Ti at 1.93 to 1.99 Å and 1 Mn at 1.89 to 1.93 Å", "O4 and O7": "2 Ti at 1.93 to 1.97 Å and 1 Sn at 2.01 to 2.14 Å", "O9, O10, O11 and O12": "1 Ti at 1.93 to 2.02 Å, 1 Mn at 1.88 to 1.96 Å and 1 Sn at 2.02 to 2.11 Å"}, "shortest_distances_of_other_pairs_Å": {"Mn–Mn": 2.88, "Ti–Ti": 2.9, "Mn–Ti": 2.91, "Mn–Sn": 3.03, "Ti–Sn": 3.15}, "lowest_mixture_of_other_formulas": [{"formula": "MnSnO4", "space_group": "Pbcn", "share_of_atoms": 0.5, "formation_energy_eV_per_atom": -1.909, "structure_is_from": "our own calculations"}, {"formula": "TiO2", "space_group": "I4_1/amd", "share_of_atoms": 0.375, "formation_energy_eV_per_atom": -3.301, "structure_is_from": "the Materials Project"}, {"formula": "MnO2", "space_group": "P4_2/mnm", "share_of_atoms": 0.125, "formation_energy_eV_per_atom": -1.836, "structure_is_from": "the Materials Project"}], "energy_above_that_mixture_meV_per_atom": 116}, "notes_on_the_results": {"notes": ["Through its 6 O, Mn1 shares edges with 4 Ti and 1 Sn, and corners with 2 Sn. Through its 6 O, Mn2 shares edges with 2 Mn, 2 Ti and 1 Sn, and corners with 2 Sn. Through its 6 O, Ti1 shares edges with 4 Mn and 1 Sn, and corners with 2 Sn. Through its 6 O, Ti2 shares edges with 2 Mn, 2 Ti and 1 Sn, and corners with 2 Sn. Through its 6 O, Sn1 shares edges with 2 Mn and 1 Ti, and corners with 2 Mn and 4 Ti. Through its 6 O, Sn2 shares edges with 1 Mn and 2 Ti, and corners with 4 Mn and 2 Ti.", "The TiO₂ in the mixture lies 8 meV per atom below its usual form, which is in space group P4_2/mnm (COD 9001681).", "No other structure of this formula was found to lie lower.", "Occupations of the d shells' natural orbitals, out of 1 for each spin, with U = 1.7 eV on Mn and 1.4 eV on Ti: Mn1, majority 0.99 × 3, 0.49 × 2 and minority 0.32 × 2, 0.14, 0.12, 0.11; Mn2, majority 0.99 × 3, 0.51, 0.49 and minority 0.32, 0.31, 0.14, 0.12, 0.10; Ti1, 0.30 × 2, 0.18, 0.14 × 2 in both spins; Ti2, 0.30 × 2, 0.18, 0.16, 0.13 in both spins."]}, "run_times": {"relaxation_and_ground_state": ["The learned potential PET-OMat, first guess at the structure, which DFT may not use (24 atoms): 9 s on 4 vCPUs (AMD EPYC).", "r²SCAN+U single point, 5 runs (24 atoms): from 26 s (36 k-points, light settings) to 46 s (36 k-points, spin-polarised) on 4 vCPUs (AMD EPYC), summing to 2.7 min.", "r²SCAN+U single point, 14 runs (spin-polarised): from 14 s (24 atoms, 36 k-points, light settings) to 76 s (48 atoms, 72 k-points) on 16 vCPUs (AMD EPYC), summing to 6.4 min.", "r²SCAN+U relaxation (24 atoms, 36 k-points, spin-polarised, 6 steps): 24 s on 16 vCPUs (AMD EPYC).", "r²SCAN+U single point with band energies, 4 runs (48 atoms, spin-polarised): from 29 s (12 k-points, bands at 14 k-points) to 2.8 min (72 k-points, bands at 68 k-points) on 16 vCPUs (AMD EPYC), summing to 7.1 min.", "r²SCAN+U+SOC single point with band energies (48 atoms, 12 k-points, bands at 14 k-points): 79 s on 16 vCPUs (AMD EPYC).", "Together these used 4.2 vCPU-hours."]}}